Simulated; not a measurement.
{"formula": "Mg3Pd2Ga", "space_group": "P4/mmm", "property": "optical response and colour of a metal", "method": {"name": "r²SCAN", "program": "dft", "known_error": "In our tests on 21 metals, its reflectance near 633 nm missed the measured one by 4 percentage points in the median, but by 19 to 28 in copper, TiN and AuAl₂, and in an earlier test by 38 in VN."}, "notes": ["The spectrum is that of independent particles, without local fields or spin–orbit coupling. The free electrons' damping isn't calculated, but taken as 0.1 eV. The transitions between bands are smeared by 0.1 eV, and their lifetimes, which would smooth peaks and dips, are left out.", "A reflectance is a flat surface's at normal incidence, and the colour is that of its mirror reflection in daylight. They and ε are means over polarisations. The film is free-standing and has that mean ε, and the sunlight is AM1.5G. The sphere is far smaller than the wavelength, and a value for a range is a mean over photon energy. The dip is the lowest clear local minimum from 390 to 750 nm, and its place is only rough.", "The lowest plasmon is taken as the first energy at which ε₁ rises through zero with an ε₂ under 2, or under 5 if that zero is sharp. The strongest peak of energy loss can lie far higher. Over 8 eV ε₁ often grazes zero, so the plasmon can be many eV wide, and another zero could have counted. Its energy hasn't been tested against measurement."], "structure": {"cell": {"a": 3.185, "c": 9.782}, "sites": [["Mg", "1a", 0, 0, 0], ["Mg", "2g", 0, 0, 0.3172], ["Pd", "2h", 0.5, 0.5, 0.1626], ["Ga", "1d", 0.5, 0.5, 0.5]], "relaxed_in": "r²SCAN", "starting_structure": "a calculated one from the Alexandria database"}, "values": {"unscreened_plasma_energy_of_free_electrons_eV": 7.06, "least_unscreened_plasma_energy_over_polarisations_eV": 6.58, "polarisation_of_plasmon_and_onset": "none, as they are those of the mean ε", "lowest_plasmon_eV": 9.69, "interband_onset_eV": null, "reflectance_percent": {"450 nm": 67, "550 nm": 77, "633 nm": 73, "650 nm": 72}, "permittivity_at_633_nm": {"ε1": -16, "ε2": 18}, "dip_in_reflectance": {"wavelength_nm": 670, "reflectance_percent": 71}, "interband_ε2": {"0.5 eV": 103, "0.75 eV": 62, "1 eV": 31, "1.25 eV": 21, "1.5 eV": 14, "2 eV": 17, "3 eV": 7.9, "5 eV": 3.6}, "plasmonic_quality_−ε1/ε2_at_633_nm": 0.9, "colour_CIELAB": {"L*": 90, "a*": -5, "b*": 7, "C*": 8}, "sunlight_absorbed_by_an_opaque_piece_percent": 21, "daylight_through_a_10_nm_film_percent": 27, "width_of_hyperbolic_range_eV": 0.0, "absorption_of_a_small_sphere_in_water_um2_per_um3": {"400 to 700 nm": 19, "700 to 1350 nm": 2.7}, "mean_interband_ε2_from_800_to_2500_nm": 42}, "ground_state": {"method": "r²SCAN", "program": "dft", "energy_above_hull_meV_per_atom": 59, "magnetic_order": "none"}, "notes_on_the_results": {"notes": ["The free electrons' plasma energy is 7.06 eV (7.3 across c and 6.6 along c). With the transitions between bands, the lowest plasmon lies at 9.69 eV, where the mean ε₁ rises through zero and ε₂, with the free electrons' part, is 1.6.", "Up to 8 eV, the mean ε₂ of the transitions between bands has a local peak of 17 at 1.9 eV. It is already over 1 at 0.3 eV, the lowest energy that is looked at, so no onset is given. A clear window, in which it stays under 1 just above the plasmon, is looked for only where the plasmon lies under 5 eV.", "At 633 nm, by axis, ε is −19 + 15i across c and −9.8 + 23i along c. Depending on the polarisation, it reflects 77% across c and 65% along c, a contrast of 12 points.", "The absorption of a small sphere of it in water has no strong, clear peak between 0.5 and 5 eV, but rises to 150 μm² per μm³ by 5 eV. The sphere's plasmon needs ε₁ near −3.5 and a small ε₂.", "The remaining notes are on the crystal's structure and ground state.", "The crystal lies 59 meV per atom above another structure of this formula, one built by analogy with a form of Mg₃Ni₂Ga, in space group Fd-3m."]}, "run_times": {"this_property": ["r²SCAN single point with independent-particle optics (6 atoms, 588 k-points, 147-point k-mesh for the optics, 82 bands, k·p interpolation between the k-points): 58 s on 4 vCPUs (Intel Xeon)."]}}